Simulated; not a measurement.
{"formula": "CsAcSnS4", "space_group": "P2_1/m", "property": "refractive index and optical absorption", "method": {"name": "r²SCAN+rVV10 by independent particles, moved to HSE06's gap, without excitons, local fields, phonons or spin–orbit coupling", "program": "dft", "known_error": "In our tests on 54 crystals with direct gaps over 1.2 eV, it missed the refractive index measured below the gap by 3% on average, while Abbe numbers were about a quarter too high, and absorption near the edge was often only half the measured."}, "notes": ["The onsets share the error of HSE06's gap. In our tests on 150 semiconductors to which it gave 1 to 4 eV, HSE06 missed the measured gap by 0.3 eV on average, and was up to about 1 eV too narrow in ionic ones.", "The remaining notes are on the crystal's structure and ground state.", "The gap in r²SCAN+rVV10 is typically 20 to 30% too narrow, by our tests."], "structure": {"cell": {"a": 7.047, "b": 6.95, "c": 9.47, "beta": 108}, "sites": [["Cs", "2e", 0.2355, 0.25, 0.4381], ["Ac", "2e", 0.2654, 0.25, 0.9456], ["Sn", "2e", 0.7161, 0.25, 0.8199], ["S", "2e", 0.917, 0.25, 0.6614], ["S", "2e", 0.9218, 0.25, 0.0747], ["S", "4f", 0.488, 0.5129, 0.7888]], "relaxed_in": "r²SCAN+rVV10", "starting_structure": "a calculated one from the Alexandria database"}, "values": {"refractive_index_at_long_wavelengths": 2.15, "electronic_permittivity": 4.6, "refractive_index_at_589_nm": 2.23, "refractive_index_at_589_nm_by_polarisation": {"at 35° from c": 2.19, "along b": 2.23, "at 17° from a": 2.28}, "birefringence_at_long_wavelengths": 0.074, "birefringence_at_589_nm": 0.091, "abbe_number": 18, "onset_of_direct_absorption_at_1_per_μm_eV": 3.46, "onset_above_band_gap_eV": 0.13, "onset_of_direct_absorption_at_10_per_μm_eV": 4.04, "direct_absorption_at_589_nm_per_μm": 0, "efficiency_of_an_ideal_solar_cell_0.5_μm_thick_by_direct_absorption_percent": 1.3}, "ground_state": {"method": "r²SCAN+rVV10", "program": "dft", "energy_above_hull_meV_per_atom": 5, "magnetic_order": "none"}, "notes_on_the_results": {"notes": ["Every transition is moved up by 0.61 eV, which makes the least direct gap 3.43 eV, as in HSE06. The band gap in HSE06 is 3.33 eV, and without phonons nothing is absorbed between the two.", "The transition across r²SCAN+rVV10's least direct gap, at Γ, is allowed: its Kane energy 2|p|²/m is 1.84 eV, as a mean over polarisations.", "Some polarisation reaches 1 per μm at 3.43 eV, and at 3.97 eV all of them do, a spread of 0.55 eV. The first polarisation lies along b and the last at 39° from c, 90° apart.", "Up to 10 eV, the mean ε₂, smoothed by 0.1 eV, has a peak of 9.2 at 6.8 eV."]}, "run_times": {"this_property": ["HSE06 single point with band energies (14 atoms, 24 k-points, bands at 3 k-points): 29 s on 32 vCPUs (Intel Xeon).", "r²SCAN+rVV10 single point with independent-particle optics, 2 runs (14 atoms, 40 k-points): 93 s (1 k-point for the optics, 56 empty bands) and 35 min (101 empty bands, k·p interpolation between the k-points) on 4 vCPUs (Intel Xeon).", "Together these used 2.7 vCPU-hours."]}}